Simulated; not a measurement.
{"formula": "U2Os2Zn", "space_group": "Immm", "property": "optical response and colour of a metal", "method": {"name": "r²SCAN", "program": "dft", "known_error": "In our tests on 21 metals, its reflectance near 633 nm missed the measured one by 4 percentage points in the median, but by 19 to 28 in copper, TiN and AuAl₂, and in an earlier test by 38 in VN."}, "notes": ["The spectrum is that of independent particles, without local fields or spin–orbit coupling. The free electrons' damping isn't calculated, but taken as 0.1 eV. The transitions between bands are smeared by 0.1 eV, and their lifetimes, which would smooth peaks and dips, are left out.", "A reflectance is a flat surface's at normal incidence, and the colour is that of its mirror reflection in daylight. They and ε are means over polarisations. The film is free-standing and has that mean ε, and the sunlight is AM1.5G. The sphere is far smaller than the wavelength, and a value for a range is a mean over photon energy.", "These are the figures of the magnetic order that is given, and can change much with that order. The plasma energy and colour can be far off if the moments are false. Correlation, which makes the electrons of a narrow f band heavier, is left out, so the real plasma energies are probably lower. r²SCAN misplaces the f levels of uranium, so the transitions from or to them are unreliable.", "The lowest plasmon is taken as the first energy at which ε₁ rises through zero with an ε₂ under 2, or under 5 if that zero is sharp. The strongest peak of energy loss can lie far higher. Over 8 eV ε₁ often grazes zero, so the plasmon can be many eV wide, and another zero could have counted. Its energy hasn't been tested against measurement.", "The remaining notes are on the crystal's structure and ground state.", "A partly filled 5f shell has several states in r²SCAN, and a calculation can end in one that is up to 0.1 eV per atom above the lowest, with another gap and another ranking of the magnetic orders. In our tests, r²SCAN's volumes for metals with moments on uranium ran from 4% too small to 7% too large.", "DFT can miss strong correlation in the 5f bands of uranium, so the real states at the Fermi level may be quite different.", "r²SCAN can give a metal moments that are too large, or that the real one lacks, and can choose the wrong order."], "caution": "The crystal's structure or ground state is in some doubt; see the notes after the results.", "structure": {"cell": {"a": 4.432, "b": 5.754, "c": 7.389}, "sites": [["U", "4i", 0, 0, 0.3172], ["Os", "4g", 0, 0.2483, 0], ["Zn", "2b", 0, 0.5, 0.5]], "relaxed_in": "r²SCAN", "starting_structure": "a calculated one from the Alexandria database"}, "values": {"unscreened_plasma_energy_of_free_electrons_eV": 3.23, "least_unscreened_plasma_energy_over_polarisations_eV": 2.87, "polarisation_of_plasmon_and_onset": "along a", "lowest_plasmon_eV": 15.22, "interband_onset_eV": null, "reflectance_percent": {"450 nm": 55, "550 nm": 55, "633 nm": 56, "650 nm": 56}, "permittivity_at_633_nm": {"ε1": 6.9, "ε2": 28}, "interband_ε2": {"0.5 eV": 79, "0.75 eV": 48, "1 eV": 40, "1.25 eV": 36, "1.5 eV": 34, "2 eV": 28, "3 eV": 23, "5 eV": 11}, "colour_CIELAB": {"L*": 79, "a*": 0, "b*": 1, "C*": 1}, "sunlight_absorbed_by_an_opaque_piece_percent": 41, "daylight_through_a_10_nm_film_percent": 16, "width_of_hyperbolic_range_eV": 0.0, "absorption_of_a_small_sphere_in_water_um2_per_um3": {"400 to 700 nm": 9.9, "700 to 1350 nm": 3.8}, "mean_interband_ε2_from_800_to_2500_nm": 44}, "ground_state": {"method": "r²SCAN", "program": "dft", "energy_above_hull_meV_per_atom": 0, "magnetic_order": "ferromagnetic"}, "notes_on_the_results": {"notes": ["The free electrons' plasma energy is 3.23 eV (3.6 along a, 2.9 along b and 3.2 along c). The plasmon is given for light polarised along a, where the crystal conducts best. That polarisation's ε₁ first rises through zero at 0.97 eV, but with an ε₂ of 42 that is too damped to count as a plasmon. The lowest zero that is sharp, or has little loss, is the plasmon at 15.22 eV.", "For light polarised along a, the ε₂ of the transitions between bands is already over 1 at 0.3 eV, the lowest energy that is looked at, so no onset is given. A clear window, in which it stays under 1 just above the plasmon, is looked for only where the plasmon lies under 5 eV.", "At 633 nm, depending on the polarisation, it reflects 54% along a, 54% along b and 59% along c, a contrast of 6 points by the unrounded values.", "The absorption of a small sphere of it in water has no strong, clear peak between 0.5 and 5 eV, but rises to 48 μm² per μm³ by 5 eV. The sphere's plasmon needs ε₁ near −3.5 and a small ε₂.", "From 3.26 eV to 3.73 eV, ε₁ is negative for one polarisation and positive for another, and that is the widest of several such stretches. But to count as hyperbolic it has to be larger in size than ε₂ in both, and no such range is 0.05 eV wide. Within that stretch it comes nearest at 3.52 eV, where ε is −0.41 + 16i along a, 1.8 + 19i along b and −2.3 + 23i along c.", "The remaining notes are on the crystal's structure and ground state.", "The ground state's moments on uranium are the spins alone, without the orbital moments that spin–orbit coupling brings. The real moments on uranium, and their order, may be quite different, and in many such metals they vanish."]}, "run_times": {"this_property": ["r²SCAN single point with independent-particle optics (5 atoms, 1,152 k-points, 62 empty bands, k·p interpolation between the k-points, spin-polarised): 47 min on 4 vCPUs (AMD EPYC)."]}}